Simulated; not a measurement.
{"material": "amorphous Hf₅₃Si₄₇ oxide", "family": "amorphous high-κ oxides", "design": {"base": "Hf", "second": "Si", "second_percent": 47, "third": null, "third_percent": 0, "fourth": null, "fourth_percent": 0, "nitrogen": 0}, "nominal_atomic_percent": {"Hf": 17.67, "O": 66.67, "Si": 15.67}, "method": "The learned potential PET-MAD-S 1.6 cooled 6 melts of about 102 atoms (starting temperature 4100 to 4500 K) at 91 to 99 K/ps, with its pressure corrected to DFT's, to 45% of their starting temperature, and then to 300 K in a few ps. r²SCAN+rVV10 then relaxed each glass's atoms and volume at 0 K. Springs kept the hot anions from pairing. So fast a quench leaves more disorder than a real glass has, and the composition may really crystallise or unmix. VASP then calculated the cells in r²SCAN+rVV10 at one k-point, without spin. A learned potential proposes how the ions follow a strain or a field, and directions in which it slides are pinned. That can leave one cell's modulus a fifth too high. The moduli are Voigt's averages, an upper bound. Neighbours are counted within 1.32 times the cation's usual distance to its three nearest anions, and their means are over the cations. The mean bond length averages each kind of bond's median. The formation energy is from the elements' crystals and molecules, with no correction. The electrons' responses are plain r²SCAN's. The spectrum is of independent electrons on a finer mesh, with the empty bands raised by HSE06's shift. Tauc's line is fitted where α is 30,000 to 200,000 per cm, and no gap is given where it ends well below the cells' lowest transitions. The index is at 633 nm, from ε∞ in a finite field, with that spectrum's dispersion.", "check_against_measurements": {"summary": "Against measurements on dense films and bulk glasses of oxides and oxynitrides, this method's mean error, and its root-mean-square error in a change, were: density 1% low and 5% (45 cases); Young's modulus 18% low and 21% (29 cases); index 1% high and 3% (34 cases); dielectric constant κ 3% low and 37% (76 cases); Tauc gap 13% low and 23% (31 cases, and 1 with no value). Over amorphous materials of all sorts, they were 1% high and 2% for 50 bond lengths, and 1% high and 13% for 53 coordination numbers. No formation energy or thermal conductivity was compared.", "properties": {"density": {"bar": "met", "least_change_taken_as_resolved": "12%"}, "Young's modulus": {"bar": "missed, with an error in a change of 21% (23% among films), against a bar of 11% and 64% for predicting no change", "least_change_taken_as_resolved": "26%"}, "refractive index": {"bar": "missed, with an error in a change of 4.1% among films, against a bar of 3.5% and 19% for predicting no change", "least_change_taken_as_resolved": "7%"}, "dielectric constant κ": {"bar": "missed, with an error in a change of 37% (45% among films), against a bar of 15% and 90% for predicting no change", "least_change_taken_as_resolved": "57%"}, "Tauc gap": {"bar": "missed, with an error in a change of 23%, against a bar of 9% and 39% for predicting no change", "least_change_taken_as_resolved": "26%"}, "mean bond length": {"bar": "missed, with an error in a change of 2.7% among films, against a bar of 2% and 22% for predicting no change", "least_change_taken_as_resolved": "4%"}, "mean coordination number": {"bar": "missed, with an error in a change of 13% (15% among films), against a bar of 10% and 69% for predicting no change", "least_change_taken_as_resolved": "17%"}}}, "density_g_per_cm3": {"mean": 5.896, "standard_error": 0.099, "cells": 6}, "youngs_modulus_gpa": {"mean": 101.541, "standard_error": 5.185, "cells": 6}, "refractive_index": {"mean": 1.804, "standard_error": 0.018, "cells": 4}, "static_dielectric_constant": {"mean": 10.946, "standard_error": 0.616, "cells": 4}, "tauc_gap_ev": {"mean": 5.787, "standard_error": 0.058, "cells": 4}, "mean_coordination": {"mean": 5.172, "standard_error": 0.038, "cells": 6}, "mean_bond_length_angstrom": {"mean": 1.926, "standard_error": 0.006, "cells": 6}, "formation_energy_ev_per_atom": {"mean": -3.325, "standard_error": 0.008, "cells": 6}, "neighbours": {"Hf": {"O": {"number": 6.176, "median_distance_angstrom": 2.1}}, "O": {"Hf": {"number": 1.635, "median_distance_angstrom": 2.1}, "Si": {"number": 0.951, "median_distance_angstrom": 1.629}}, "Si": {"O": {"number": 4.042, "median_distance_angstrom": 1.629}}}, "spectrum": {"note": "Near and below the gap it includes the defect states that so fast a quench leaves.", "photon_energy_ev": [4.8, 5.3, 5.8, 6.3, 6.8, 7.3, 7.8, 8.3, 8.8], "epsilon_2": [0.0, 0.0, 0.027, 0.226, 0.692, 1.616, 2.511, 2.992, 3.164]}, "notes_on_the_results": {"remarks": ["HSE06's highest filled and lowest empty levels at Γ, which may be a defect's, lie 5.75, 5.62, 5.77, 5.68 eV apart in the cells. It puts the six levels on each side of the gap 1.15 eV further apart, on average, than r²SCAN does.", "Tauc's line is fitted to the cells' mean r²SCAN spectrum of independent electrons, raised by that much, where α is 30,000 to 200,000 cm⁻¹. α first reaches 10,000 cm⁻¹ at 6.05 eV and 100,000 cm⁻¹ at 6.80 eV.", "The cells' own indices are 1.843, 1.821, 1.762, 1.788, and those cells' mean density is 5.912 g/cm³."]}, "run_times": ["melt and quench on the learned potential PET-MAD-S 1.6, 6 runs (102 atoms): 3,647 to 8,170 s each on 4 vCPUs (AMD EPYC, Intel Xeon).", "r²SCAN+rVV10 relaxation in VASP, 6 runs (102 atoms): 297 to 1,984 s each on 16 vCPUs (AMD EPYC, Intel Xeon).", "r²SCAN response to a field in VASP, 4 runs (102 atoms): 946 to 1,689 s each on 16 vCPUs (AMD EPYC, Intel Xeon).", "r²SCAN+rVV10 force constants in VASP, 4 runs (102 atoms): 469 to 864 s each on 16 vCPUs (AMD EPYC, Intel Xeon).", "r²SCAN+rVV10 elastic constants in VASP, 6 runs (102 atoms): 795 to 1,424 s each on 16 vCPUs (AMD EPYC, Intel Xeon).", "HSE06 levels in VASP, 4 runs (102 atoms): 144 to 257 s each on 16 vCPUs (AMD EPYC, Intel Xeon).", "r²SCAN optical spectrum in VASP, 4 runs (102 atoms): 489 to 727 s each on 16 vCPUs (AMD EPYC, Intel Xeon)."]}